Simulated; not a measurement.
{"formula": "RbGePo3", "space_group": "P-1", "property": "electric field gradients and quadrupole couplings", "method": {"name": "r²SCAN+rVV10", "program": "dft", "known_error": "In our tests on 74 crystals, 83 quadrupole couplings of various elements lay typically 10% from the measured ones, and within 25% four times in five, though small ones can be far off."}, "notes": ["The gradients are for atoms at rest. Vzz is the tensor's principal value of largest size. A coupling is the size of eQVzz/h, for the isotope's tabulated quadrupole moment Q (Stone, IAEA, INDC(NDS)-0833, 2021). A site's number counts its element's sites in the structure's order.", "Spin–orbit coupling is left out, which can move the gradients at and beside Po. In our tests it moved some heavy elements' by next to nothing, and Bi's in Bi₂Se₃ by over half.", "We haven't compared a gradient at Po1, Po2 and Po3 with measurement, so the known error doesn't cover it.", "The remaining notes are on the crystal's structure and ground state.", "Nearly all the compounds of Po from which the hull is built are copies of like elements' compounds, so a missing competing phase is likelier than usual.", "The ground state's two gaps alone don't show whether spin–orbit coupling has inverted the bands.", "Without spin–orbit coupling, the gap in r²SCAN+rVV10 of a compound of Pb, Bi or Po can be far wider than the real one, as it is in PbTe and Bi₂Te₃."], "structure": {"cell": {"a": 7.531, "b": 7.831, "c": 8.232, "alpha": 106.29, "beta": 115.24, "gamma": 102.29}, "sites": [["Rb", "2i", 0.2217, 0.22, 0.3054], ["Ge", "2i", 0.144, 0.4374, 0.8772], ["Po", "2i", 0.2299, 0.6333, 0.6776], ["Po", "2i", 0.2789, 0.7184, 0.2395], ["Po", "2i", 0.2902, 0.1549, 0.8593]], "relaxed_in": "r²SCAN+rVV10", "starting_structure": "a guess, made by putting other elements into another crystal's structure, with its cell estimated from like compounds, by learned potentials and a fit to DFT's volumes"}, "values": {"sites": {"Rb": {"Vzz_1e21_V_per_m2": 1.82, "asymmetry": 0.78, "Vzz_axis": "at 83° to its shortest bond (to Po)", "isotope": "87Rb", "quadrupole_coupling_size_MHz": 5.89, "highest_NQR_line_MHz": 3.23}, "Ge": {"Vzz_1e21_V_per_m2": -5.0, "asymmetry": 0.79, "isotope": "73Ge", "quadrupole_coupling_size_MHz": 23.7, "highest_NQR_line_MHz": 3.75}, "Po1": {"Vzz_1e21_V_per_m2": -141, "asymmetry": 0.33}, "Po2": {"Vzz_1e21_V_per_m2": -124, "asymmetry": 0.44}, "Po3": {"Vzz_1e21_V_per_m2": 125, "asymmetry": 0.29}}}, "ground_state": {"method": "r²SCAN+rVV10", "program": "dft", "energy_above_hull_meV_per_atom": 48, "magnetic_order": "none"}, "run_times": {"this_property": ["r²SCAN+rVV10 single point with electric field gradients (10 atoms, 120 k-points): 67 s on 16 vCPUs (Intel Xeon)."]}}